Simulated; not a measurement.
{"fragment": "Rh(acac)(cod)", "formula": "RhC13H19O2", "covered_by": "Al*, 10 in the cell, or 5.6 a nm²", "abbreviations": {"acac": "acetylacetonate, C5H7O2", "cod": "1,5-cyclooctadiene, C8H12"}, "face": "Rh(211)", "about": "Part of a network of reactions for the thermal atomic layer deposition of Rh on itself. The slab was cut from the crystal at rev-vdW-DF2's lattice (a = 3.811 Å), and is 8.4 Å thick, with its lowest 50% of atoms held. It has (111) terraces three atoms wide, between (100) steps. In rev-vdW-DF2's tests of this slab with Cl, CO and an adatom, a finer k-mesh than the energies' moved an energy of adsorption by up to 0.02 eV (1.3%), a wider cell (where the site was the same) by 0.006 eV (0.4%), and more held layers by 0.03 eV (1.7%), where the percentages are of those energies' mean size. The clean slab has no moment in rev-vdW-DF2, but r²SCAN+rVV10 has a magnetic state that is 2 meV an atom lower, which isn't used.", "method": "Plane-wave PAW DFT in our DFT code. rev-vdW-DF2 made the structures and vibrations, from starts that learned potentials proposed, and r²SCAN+rVV10, optB88-vdW and RPBE are single points on those structures. optB88-vdW is close kin to rev-vdW-DF2, so their agreement shows little. RPBE has no dispersion, so it binds large fragments too weakly, to the slab and to each other. A star marks what is adsorbed. Energies are electronic, with no zero-point energy unless they say so. PET-MAD ran with D3 dispersion. The slab is Rh120, with its lowest 60 atoms held, in a cell of 1.78 nm² by 27.5 Å, with a dipole correction. Its k-mesh is 2×2 shifted for structures and 2×2 shifted for energies, which are extrapolated from a Gaussian smearing of 0.2 eV. Each energy had a search for lower electronic states. rev-vdW-DF2's also tested for a magnet, and the other methods have spin only where it found one. In a bond or a structure the slab's atoms are marked (s) and the layer's (l), and z is from the slab's highest atom under the layer alone. Atoms count as bonded within 1.22 times the sum of their covalent radii plus 0.1 Å, and hollows of different stacking aren't told apart. Wavenumbers are with the slab held still, so by the reduced mass the stretch of a bond to one of its atoms is too low, by up to about half where that atom is much the lighter. The layer is held still too, so the stretch of a heavy atom's bond to one of its light atoms can be several times too low. The layer serves as the surface. Its atoms stay near their places in the lowest arrangement found in which all touch the slab, and none of the slab's moves by over about 1.8 Å. Each energy is taken against that layer alone. Whatever the equation names is added to the whole layer. Whether such a layer would form, or last at a process's temperature, isn't tested here.", "the_layer_alone_in_rev-vdW-DF2": {"copies_by_their_bonds": {"Al to 5 Rh": 10}, "contacts_of_bonding_length_between_copies": {"Al–Al": 10}}, "known_errors": ["Against 9 binding energies of H, O and small molecules on Ru, Rh and Ir, derived from measurements, the mean absolute error was 0.33 eV (29% of the mean size) in rev-vdW-DF2, 0.49 (43%) in r²SCAN+rVV10, 0.33 (29%) in optB88-vdW and 0.29 (25%) in RPBE. In rev-vdW-DF2, all of them were too strong. RPBE's error is mostly that of NH₃ and two alkanes, which it binds too weakly or not at all. In rev-vdW-DF2, 7 differences between them of over 0.2 eV (0.61 on average) were 25% off, and 100% had the right sign. So rev-vdW-DF2 missed our pass mark (0.2 eV and 25%, with differences under 50% off and 85% right in sign). Trends between faces are barely tested. No measured case had a halogen, a precursor or a large ligand, or was on Mo or a compound.", "In all 26 whole reactions that were checked against tabulated enthalpies (of metal halides, carbonyls and RuO₄), all four methods put the way from the gaseous precursor to the film too far uphill, by a mean 1.6 to 1.9 eV a molecule (47% to 57% of the mean size). Their spread doesn't show this error, and how it's shared among the steps is unknown.", "That check is of clean faces. Among spectators only two values were checked, water's binding among O on Ru and CO's barrier to burning among O on Rh (with 0.44 of a layer, against the measured 0.5), and the mean absolute error was 0.18 eV (20% of the mean size) in rev-vdW-DF2, 0.33 (37%) in r²SCAN+rVV10, 0.18 (21%) in optB88-vdW and 0.27 (30%) in RPBE. These are too few for a pass.", "A lower arrangement may exist. A fragment that is no step's reactant has seldom had such a start.", "Of 161 random states and tops on covered faces, a search twice as long from another seed found one lower by over 0.1 eV for 29 (18%), by 1.12 eV at most, and only a higher one for 25. It found one for 1 of the 2 that had none.", "In 14 random cases with no spin in the narrower cells, VASP's r²SCAN+rVV10 gave the saddles' heights over their two ends within 0.008 eV of this program's on average (1.0% of their mean size), and 0.04 eV at worst."], "search": "The learned potential PET-MAD relaxed 112 starts, and then 96 changes to the lowest. The starts brought the free molecule down onto the layer, and as that could bond its centre to the surface, 72 more were docked. Another learned potential relaxed the lowest again, with more starts. DFT relaxed 4 of the proposed structures.", "reaction": "Rh(acac)(cod)(g) → Rh(acac)(cod)*", "its_energy_eV": {"covered": {"rev-vdW-DF2": -3.21, "r²SCAN+rVV10": -3.76, "optB88-vdW": -3.4, "RPBE": -0.4, "range": "3.36 eV, 125% of their mean size (0.55 eV without RPBE)", "signs": "agree"}, "clean": {"rev-vdW-DF2": -3.51, "r²SCAN+rVV10": -4.26, "optB88-vdW": -3.45, "RPBE": -0.16}}, "rise_from_the_clean_face_eV": {"rev-vdW-DF2": 0.3, "r²SCAN+rVV10": 0.5, "optB88-vdW": 0.05, "RPBE": -0.24, "range": "0.74 eV, 272% of their mean size (0.45 eV without RPBE)", "signs": "differ, but only by RPBE's"}, "in_rev-vdW-DF2": {"bonded": "Rh to 1 Al and 2 Rh; O to 2 Al (×2); C to 1 Rh", "bonded_on_the_clean_face": "Rh to 5 Rh; C to 1 Rh (×4); O to 1 Rh (×2); H to 1 Rh", "bonds_to_the_slab_Å": {"Rh1–Al(l)": [2.68], "Rh1–Rh(s)": [2.8, 2.85], "O7–Al(l)": [1.91, 2.0], "C10–Rh(s)": [2.19], "O15–Al(l)": [1.87, 1.95]}, "own_bonds_Å": {"C2–C6": 1.49, "Rh1–O7": 2.28, "C6–O7": 1.4, "C6–C8": 1.35, "C8–C10": 1.48, "C10–C11": 1.52, "C10–O15": 1.48, "Rh1–C16": 2.12, "Rh1–C18": 2.11, "C16–C18": 1.42, "C18–C20": 1.52, "C20–C23": 1.54, "Rh1–C26": 2.14, "C23–C26": 1.51, "Rh1–C28": 2.17, "C26–C28": 1.41, "C28–C30": 1.52, "C16–C33": 1.51, "C30–C33": 1.54}, "bader_charge_e": -1.75, "bader_charges_e": {"Rh1": 0.26, "C2": 0.02, "C6": 0.4, "O7": -1.39, "C8": -0.01, "C10": 0.28, "C11": 0.0, "O15": -1.38, "C16": -0.08, "C18": -0.09, "C20": 0.04, "C23": 0.05, "C26": -0.07, "C28": -0.09, "C30": 0.06, "C33": 0.05}, "work_function_eV": {"the_layer_alone": 4.77, "with_it": 3.97}, "wavenumbers_cm-1": "35 43 55 69 90 101 115 127 154 167 174 178 185 214 229 239 270 277 298 328 344 346 366 378 412 431 436 460 486 491 538 546 576 642 662 672 699 764 770 789 811 819 840 852 858 873 918 934 958 962 976 990 990 1005 1011 1025 1053 1068 1136 1145 1158 1165 1167 1198 1209 1223 1279 1281 1284 1316 1322 1331 1350 1353 1359 1384 1404 1405 1408 1416 1418 1428 1452 1457 1464 1630 2844 2860 2887 2888 2894 2906 2931 2936 2938 2949 2955 2966 2966 2983 2991 2997 3031 3034 3069", "structure_Å": "Rh1 0.00 0.00 2.47; C2 3.46 1.06 3.35; H3 2.59 1.25 4.00; H4 4.38 1.12 3.95; H5 3.50 1.87 2.59; C6 3.37 -0.26 2.68; O7 2.17 -0.49 1.98; C8 4.37 -1.14 2.50; H9 5.33 -0.90 2.95; C10 4.34 -2.42 1.75; C11 5.38 -3.36 2.33; H12 5.15 -3.53 3.40; H13 6.39 -2.93 2.26; H14 5.39 -4.34 1.82; O15 3.04 -3.12 1.85; C16 -1.41 1.26 3.41; H17 -1.48 2.19 2.82; C18 -2.07 0.13 2.87; H19 -2.58 0.30 1.91; C20 -2.59 -1.05 3.66; H21 -3.51 -1.43 3.17; H22 -2.90 -0.73 4.67; C23 -1.56 -2.20 3.74; H24 -1.76 -2.85 4.61; H25 -1.67 -2.83 2.84; C26 -0.14 -1.70 3.76; H27 0.60 -2.43 3.41; C28 0.34 -0.62 4.52; H29 1.42 -0.59 4.68; C30 -0.49 0.18 5.51; H31 0.13 0.46 6.37; H32 -1.30 -0.44 5.91; C33 -1.05 1.46 4.86; H34 -1.93 1.84 5.42; H35 -0.30 2.26 4.91; Rh(s) -0.61 1.44 0.09; Rh(s) -0.22 -1.21 -0.05; Al(l) 1.71 0.61 0.49; Al(l) 2.00 -2.05 0.73; Rh(s) 4.46 -1.74 -0.33; Al(l) 2.72 -4.61 0.64"}, "doubts": ["Some of these results are doubtful; see the notes after them."], "notes_on_the_results": {"doubts": ["On PET-MAD 23 of 112 starts of Rh(acac)(cod)* broke up, so it may split as it lands. Its state is only the lowest that stayed whole."]}, "run_times": ["a search for a fragment's layers with the learned potential PET-MAD (160 atoms): 5,094 s on 16 vCPUs (Intel Xeon).", "anneals by molecular dynamics, and relaxations with a learned potential, and not DFT (130 atoms): 38 s on one shared H100.", "relaxations with a learned potential, and not DFT, 2 runs (130 to 165 atoms): 1 to 59 s each on one shared H100.", "rev-vdW-DF2 relaxation of a slab in our DFT code, 7 runs (130 to 165 atoms): 169 to 2,024 s each on 16 vCPUs (AMD EPYC, Intel Xeon).", "rev-vdW-DF2 single point on a slab in our DFT code, with a search for lower electronic states, 4 runs (130 to 165 atoms): 129 to 1,465 s each on 16 vCPUs (Intel Xeon).", "a search for a fragment's poses with the learned potential PET-MAD (165 atoms): 4,633 s on 16 vCPUs (Intel Xeon).", "r²SCAN+rVV10 single point on a slab in our DFT code, with a search for lower electronic states, 2 runs (130 to 165 atoms): 261 to 946 s each on 16 vCPUs (AMD EPYC, Intel Xeon).", "optB88-vdW single point on a slab in our DFT code, with a search for lower electronic states, 2 runs (130 to 165 atoms): 231 to 463 s each on 16 vCPUs (Intel Xeon).", "RPBE single point on a slab in our DFT code, with a search for lower electronic states, 2 runs (130 to 165 atoms): 145 to 273 s each on 16 vCPUs (Intel Xeon).", "rev-vdW-DF2 force constants of an adsorbate by finite differences in our DFT code, 6 runs (165 atoms): 2,139 to 3,034 s each on 16 vCPUs (AMD EPYC, Intel Xeon)."]}